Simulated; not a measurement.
{"formula": "Sc2P3N7", "space_group": "P-42_1m", "property": "electronic permittivity and Born charges", "method": {"name": "HSE06 perturbation theory, with the ions held, on the structure from r²SCAN", "program": "dft", "known_error": "In our tests of HSE06 on 19 crystals without moments, the electronic permittivity was typically 2% from the measured one, and at worst 35% too low."}, "notes": ["The indices and the reflectance, at normal incidence, hold well below the gap and above the vibrations, and the polarisability is by Clausius and Mossotti's relation. A single permittivity is a mean over directions, and the single index and the reflectance follow from the mean electronic permittivity. The principal indices are listed lowest first, and the birefringence is their spread.", "Tensors have x along a and y in the plane of a and b, and a Born tensor is that of the atom at its site's listed position, with a row for each direction of the field. An element's sites are numbered in the structure's order.", "The structure's stability wasn't tested in HSE06.", "The remaining notes are on the crystal's structure and ground state.", "The gap in r²SCAN is typically 20 to 30% too narrow, by our tests."], "caution": "Some of these results are doubtful; see the notes after them.", "values": {"electronic_permittivity": 5.11, "refractive_index": 2.26, "principal_refractive_indices": [2.243, 2.243, 2.298], "birefringence": 0.056, "reflectance_below_the_gap": 0.15, "electronic_polarisability_Å3_per_formula_unit": 17.2, "electronic_permittivity_tensor": [[5.03, 0, 0], [0, 5.03, 0], [0, 0, 5.28]], "born_charges_e": [{"site": "Sc", "mean": 3.72, "tensor": [[3.61, 0.5, -0.13], [0.5, 3.61, -0.13], [-0.07, -0.07, 3.94]]}, {"site": "P1", "mean": 4.08, "tensor": [[4.53, -0.07, 0], [0.07, 4.53, 0], [0, 0, 3.16]]}, {"site": "P2", "mean": 3.58, "tensor": [[3.39, 0.01, -0.1], [0.01, 3.39, -0.1], [0.12, 0.12, 3.95]]}, {"site": "N1", "mean": -2.81, "tensor": [[-2.75, 0.66, 0], [0.66, -2.75, 0], [0, 0, -2.94]]}, {"site": "N2", "mean": -2.64, "tensor": [[-2.31, -0.2, 0.08], [-0.2, -2.31, 0.08], [0.04, 0.04, -3.29]]}, {"site": "N3", "mean": -2.65, "tensor": [[-2.47, -0.35, 0.35], [-0.42, -3.12, 0.07], [0.37, 0.3, -2.36]]}]}, "structure": {"cell": {"a": 7.218, "c": 4.793}, "sites": [["Sc", "4e", 0.1567, 0.6567, 0.4794], ["P", "2a", 0, 0, 0], ["P", "4e", 0.3562, 0.8562, 0.0384], ["N", "2c", 0, 0.5, 0.8105], ["N", "4e", 0.359, 0.859, 0.7095], ["N", "8f", 0.0901, 0.1597, 0.801]], "relaxed_in": "r²SCAN", "starting_structure": "a guess, made by putting other elements into another crystal's structure, and relaxing or resizing it with learned potentials"}, "ground_state": {"method": "r²SCAN", "program": "dft", "energy_above_hull_meV_per_atom": 0, "magnetic_order": "none"}, "notes_on_the_results": {"notes": ["Those differ slightly, which adds to the error of any difference between the runs, and can by itself fail a check.", "The field's k-mesh was a little too coarse. So HSE06's response is corrected by two thirds of the change that r²SCAN shows from that mesh to a converged one, since HSE06's electronic permittivity changed by about that share in our tests. Uncorrected, the mean electronic permittivity is 5.00."]}, "run_times": {"this_property": ["HSE06 single point (24 atoms, 8 k-points): 15 s on 16 vCPUs (AMD EPYC).", "HSE06 DFPT permittivity and Born charges with their ground state (24 atoms, 8 k-points): 3.9 min on 16 vCPUs (AMD EPYC).", "r²SCAN DFPT permittivity and Born charges with their ground state (24 atoms, 8 k-points): 60 s on 4 vCPUs (AMD EPYC).", "r²SCAN DFPT permittivity and Born charges with their ground state (24 atoms, 48 k-points, further k-points of its own for the field's response): 12 s on 16 vCPUs (AMD EPYC).", "Together these used 74 vCPU-minutes."]}}